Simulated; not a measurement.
{"material": "amorphous Al₆₁Sr₃₉ oxide", "family": "silicate glasses and oxynitrides", "design": {"base": "Al", "second": "Sr", "second_percent": 39, "third": null, "third_percent": 0, "fourth": null, "fourth_percent": 0, "nitrogen": 0}, "nominal_atomic_percent": {"Al": 26.46, "O": 56.62, "Sr": 16.92}, "method": "One cell of this glass, which learned potentials quenched from the melt and DFT then relaxed. One cell's values scatter about the glass's. Springs kept the hot anions from pairing. So fast a quench leaves more disorder than a real glass has, and the composition may really crystallise or unmix. VASP then calculated the cells in r²SCAN+rVV10 at one k-point, without spin. A cell counts as relaxed if no force is over 0.15 eV/Å. A learned potential proposes how the ions follow a strain or a field, and directions in which it slides are pinned. That can leave one cell's modulus a fifth too high. The moduli are Voigt's averages, an upper bound. Neighbours are counted within 1.32 times the cation's usual distance to its three nearest anions, and their means are over the cations. The mean bond length averages each kind of bond's median. The formation energy is from the elements' crystals and molecules, whose runs had their own cutoff and k-meshes, with no correction. The electrons' responses are plain r²SCAN's. The spectrum is of independent electrons on a finer mesh, with the empty bands raised by HSE06's shift. Tauc's line is fitted where α is 30,000 to 200,000 per cm, and no gap is given where it ends well below the cells' lowest transitions. The index is at 633 nm, from ε∞ in a finite field, with that spectrum's dispersion.", "check_against_measurements": {"summary": "Against measurements on dense films and bulk glasses of oxides and oxynitrides, this method's mean error, and its root-mean-square error in a change, were: density 1% low and 5% (45 cases); Young's modulus 18% low and 21% (29 cases); index 1% high and 3% (34 cases); dielectric constant κ 3% low and 37% (76 cases); Tauc gap 13% low and 23% (31 cases, and 1 with no value). Over amorphous materials of all sorts, they were 1% high and 2% for 50 bond lengths, and 1% high and 13% for 53 coordination numbers. No formation energy or thermal conductivity was compared.", "properties": {"density": {"bar": "met", "least_change_taken_as_resolved": "12%"}, "Young's modulus": {"bar": "missed, with an error in a change of 21% (23% among films), against a bar of 11% and 64% for predicting no change", "least_change_taken_as_resolved": "26%"}, "refractive index": {"bar": "missed, with an error in a change of 4.1% among films, against a bar of 3.5% and 19% for predicting no change", "least_change_taken_as_resolved": "7%"}, "dielectric constant κ": {"bar": "missed, with an error in a change of 37% (45% among films), against a bar of 15% and 90% for predicting no change", "least_change_taken_as_resolved": "45%"}, "Tauc gap": {"bar": "missed, with an error in a change of 23%, against a bar of 9% and 39% for predicting no change", "least_change_taken_as_resolved": "26%"}, "mean bond length": {"bar": "missed, with an error in a change of 2.7% among films, against a bar of 2% and 22% for predicting no change", "least_change_taken_as_resolved": "4%"}, "mean coordination number": {"bar": "missed, with an error in a change of 13% (15% among films), against a bar of 10% and 69% for predicting no change", "least_change_taken_as_resolved": "17%"}}}, "atoms_in_the_cell": {"Al": 26, "O": 56, "Sr": 17}, "density_g_per_cm3": 3.634, "youngs_modulus_gpa": 71.842, "mean_coordination": 5.209, "mean_bond_length_angstrom": 2.209, "formation_energy_ev_per_atom": -3.246, "static_dielectric_constant": 10.153, "refractive_index": 1.688, "tauc_gap_ev": 5.225, "bulk_modulus_gpa": 65.681, "shear_modulus_gpa": 27.26, "electronic_dielectric_constant": 2.794, "hse06_gap_between_levels_at_gamma_ev": 4.734, "failures": [], "structure_from_the_learned_potential": {"cubic_cell_side_angstrom": 11.223, "positions_angstrom": {"Al": [[9.972, 4.101, 5.884], [11.142, 1.636, 6.728], [5.631, 8.611, 8.68], [8.531, 4.466, 0.294], [9.169, 10.169, 6.538], [10.92, 9.029, 9.048], [6.98, 11.212, 8.334], [1.674, 10.048, 4.067], [4.346, 8.435, 3.419], [3.608, 11.089, 1.754], [3.692, 4.72, 0.64], [8.495, 3.77, 3.29], [2.525, 0.943, 5.869], [3.634, 3.842, 5.985], [0.702, 0.94, 9.086], [10.831, 2.645, 0.217], [8.501, 1.724, 1.503], [10.147, 8.606, 3.745], [2.457, 2.144, 0.191], [6.186, 5.93, 10.346], [7.019, 4.432, 5.528], [10.085, 5.954, 3.074], [3.755, 5.776, 3.706], [9.367, 11.1, 10.582], [3.76, 9.451, 6.146], [1.225, 7.1, 2.707]], "O": [[6.242, 1.533, 8.0], [7.633, 2.944, 0.543], [9.084, 7.454, 2.922], [0.88, 10.372, 9.13], [2.137, 9.098, 5.504], [9.954, 8.962, 7.544], [7.448, 10.568, 6.751], [3.968, 3.031, 0.165], [2.889, 5.13, 5.057], [3.052, 9.873, 2.958], [5.16, 6.743, 4.084], [1.126, 7.933, 1.195], [1.437, 0.482, 4.567], [2.234, 1.563, 9.776], [3.505, 10.231, 0.19], [8.946, 4.908, 1.951], [5.858, 10.236, 9.287], [8.395, 0.391, 9.265], [0.441, 5.536, 2.364], [6.228, 4.856, 8.977], [10.187, 2.238, 1.793], [1.179, 3.323, 0.361], [1.488, 1.06, 7.273], [5.383, 8.477, 1.998], [9.993, 9.485, 10.494], [10.812, 1.01, 10.654], [2.31, 1.086, 1.581], [7.89, 5.948, 10.851], [9.701, 4.692, 4.251], [10.85, 2.245, 8.358], [8.483, 0.111, 0.882], [7.413, 5.98, 6.132], [11.118, 2.804, 5.438], [4.105, 8.613, 7.681], [8.055, 2.033, 3.186], [3.84, 11.178, 6.493], [8.348, 3.373, 6.151], [9.182, 9.484, 4.884], [3.574, 4.546, 2.435], [0.079, 7.291, 4.12], [6.832, 7.94, 7.699], [9.992, 0.444, 6.328], [2.92, 7.227, 3.096], [5.445, 7.514, 10.031], [0.287, 7.371, 9.032], [0.113, 9.81, 3.185], [9.932, 3.941, 10.585], [2.632, 5.629, 10.856], [5.33, 5.411, 0.586], [5.183, 0.537, 2.027], [10.601, 5.184, 7.083], [4.925, 9.248, 4.884], [6.926, 4.364, 3.744], [3.182, 4.2, 7.626], [3.306, 2.339, 5.185], [5.421, 3.854, 6.023]], "Sr": [[6.829, 6.513, 2.268], [7.048, 8.224, 5.33], [6.268, 10.162, 0.576], [0.829, 10.2, 0.721], [4.72, 3.026, 9.02], [3.347, 10.716, 9.016], [8.727, 6.618, 8.173], [1.513, 3.249, 3.317], [0.307, 6.136, 11.155], [5.896, 1.161, 5.649], [8.379, 2.77, 8.601], [10.155, 0.681, 3.959], [3.563, 7.787, 0.409], [5.133, 6.126, 7.193], [1.125, 4.221, 8.737], [0.794, 7.233, 6.53], [5.553, 2.86, 2.113]]}}, "structure_relaxed_by_dft": {"cubic_cell_side_angstrom": 11.215, "positions_angstrom": {"Al": [[9.959, 4.089, 5.878], [11.124, 1.629, 6.723], [5.627, 8.594, 8.657], [8.515, 4.456, 0.299], [9.161, 10.147, 6.524], [10.922, 9.021, 9.029], [6.969, 11.197, 8.337], [1.675, 10.045, 4.054], [4.36, 8.442, 3.386], [3.6, 11.099, 1.755], [3.679, 4.722, 0.671], [8.484, 3.77, 3.298], [2.512, 0.97, 5.851], [3.624, 3.868, 5.991], [0.701, 0.941, 9.078], [10.813, 2.637, 0.226], [8.48, 1.713, 1.525], [10.149, 8.587, 3.743], [2.444, 2.145, 0.201], [6.179, 5.887, 10.343], [7.001, 4.424, 5.526], [10.09, 5.931, 3.062], [3.777, 5.798, 3.72], [9.361, 11.087, 10.584], [3.769, 9.462, 6.11], [1.241, 7.09, 2.704]], "O": [[6.206, 1.513, 7.996], [7.614, 2.937, 0.567], [9.105, 7.431, 2.907], [0.887, 10.366, 9.115], [2.148, 9.092, 5.481], [9.941, 8.947, 7.538], [7.448, 10.574, 6.748], [3.955, 3.031, 0.195], [2.935, 5.233, 5.127], [3.047, 9.867, 2.934], [5.191, 6.773, 4.044], [1.129, 7.922, 1.188], [1.434, 0.486, 4.552], [2.229, 1.578, 9.772], [3.501, 10.265, 0.175], [8.949, 4.893, 1.951], [5.849, 10.209, 9.284], [8.361, 0.401, 9.292], [0.46, 5.525, 2.366], [6.256, 4.774, 9.003], [10.171, 2.232, 1.805], [1.166, 3.32, 0.382], [1.493, 1.08, 7.271], [5.377, 8.49, 1.946], [9.995, 9.475, 10.477], [10.807, 1.004, 10.654], [2.294, 1.095, 1.597], [7.875, 5.947, 10.862], [9.698, 4.688, 4.251], [10.813, 2.227, 8.353], [8.494, 0.101, 0.902], [7.4, 5.96, 6.157], [11.104, 2.795, 5.433], [4.122, 8.623, 7.639], [8.033, 2.034, 3.204], [3.835, 11.195, 6.455], [8.333, 3.361, 6.134], [9.164, 9.464, 4.87], [3.561, 4.548, 2.469], [0.102, 7.283, 4.124], [6.86, 7.947, 7.701], [10.013, 0.408, 6.31], [2.938, 7.231, 3.076], [5.394, 7.427, 9.943], [0.297, 7.36, 9.019], [0.114, 9.797, 3.181], [9.911, 3.925, 10.581], [2.628, 5.623, 10.861], [5.322, 5.402, 0.602], [5.173, 0.556, 2.046], [10.595, 5.169, 7.082], [4.933, 9.269, 4.845], [6.917, 4.381, 3.742], [3.181, 4.195, 7.644], [3.244, 2.393, 5.165], [5.408, 3.84, 6.018]], "Sr": [[6.85, 6.538, 2.23], [7.033, 8.194, 5.33], [6.254, 10.207, 0.571], [0.833, 10.189, 0.724], [4.684, 2.991, 9.041], [3.35, 10.727, 8.978], [8.761, 6.641, 8.164], [1.486, 3.209, 3.281], [0.307, 6.122, 11.147], [5.911, 1.145, 5.631], [8.318, 2.797, 8.594], [10.151, 0.663, 3.946], [3.551, 7.801, 0.371], [5.144, 6.092, 7.26], [1.104, 4.213, 8.722], [0.87, 7.177, 6.524], [5.537, 2.876, 2.142]]}}, "run_times": ["melt and quench on the learned potential PET-MAD-S 1.6 (with VASP's single points, to correct its pressure), 6 runs (97 to 99 atoms): 4,377 to 9,338 s each on 4 vCPUs (AMD EPYC, Intel Xeon).", "r²SCAN+rVV10 relaxation in VASP, 6 runs (97 to 99 atoms): 189 to 1,262 s each on 16 vCPUs (AMD EPYC, Intel Xeon).", "r²SCAN response to a field in VASP, 4 runs (97 to 99 atoms): 891 to 1,604 s each on 16 vCPUs (AMD EPYC, Intel Xeon).", "r²SCAN+rVV10 force constants in VASP, 4 runs (97 to 99 atoms): 575 to 1,040 s each on 16 vCPUs (AMD EPYC, Intel Xeon).", "r²SCAN+rVV10 elastic constants in VASP, 6 runs (97 to 99 atoms): 703 to 1,430 s each on 16 vCPUs (AMD EPYC).", "HSE06 levels in VASP, 4 runs (97 to 99 atoms): 146 to 243 s each on 16 vCPUs (AMD EPYC, Intel Xeon).", "r²SCAN optical spectrum in VASP, 4 runs (97 to 99 atoms): 441 to 863 s each on 16 vCPUs (AMD EPYC, Intel Xeon)."]}